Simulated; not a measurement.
{"formula": "HfNb3C4", "space_group": "Pm-3m", "property": "plasma frequency and Fermi velocity", "method": {"name": "r²SCAN", "program": "The DFT code and BoltzTraP2 26.3.1", "known_error": "In our tests on 28 metals, its plasma frequencies missed the measured ones by 13% in the median and were mostly too high, most of all in the magnets Fe and FeSn, at 1.7 and 2.6 times the measured."}, "notes": ["BoltzTraP2 interpolated the bands from 110 irreducible k-points. The sums over the Fermi surface are at 300 K, without spin–orbit coupling. The plasma frequency is Drude's, unscreened. All electrons are taken to have one mean free path λ, which isn't calculated. Correlations that make electrons heavier are left out."], "structure": {"cell": {"a": 4.518}, "sites": [["Hf", "1a", 0, 0, 0], ["Nb", "3c", 0, 0.5, 0.5], ["C", "1b", 0.5, 0.5, 0.5], ["C", "3d", 0.5, 0, 0]], "relaxed_in": "r²SCAN", "starting_structure": "a calculated one from the Alexandria database"}, "values": {"plasma_frequency_eV": 6.62, "rms_fermi_velocity_1e5_m_per_s": 7.85, "resistivity_times_mean_free_path_1e-16_ohm_m2": 8.87}, "ground_state": {"method": "r²SCAN", "program": "dft", "energy_above_hull_meV_per_atom": 12, "magnetic_order": "none"}, "run_times": {"this_property": ["r²SCAN single point with band energies, 2 runs (8 atoms, 500 k-points): 6 s (bands at 44 k-points) and 9 s (bands at 110 k-points) on 4 vCPUs (AMD EPYC).", "r²SCAN single point with band energies (8 atoms, 500 k-points, bands at 320 k-points): 5 s on 16 vCPUs (Intel Xeon).", "BoltzTraP2, band interpolation and Boltzmann transport, 2 runs (8 atoms, 6 bands): 14 s (44 irreducible k-points) and 15 s (110 irreducible k-points) on 4 vCPUs (AMD EPYC).", "Together these used 4.3 vCPU-minutes."]}}